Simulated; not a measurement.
{"formula": "MnP2O7", "space_group": "P2_1/c", "property": "electric field gradients and quadrupole couplings", "method": {"name": "r²SCAN+U (U = 1.7 eV on Mn)", "program": "dft", "known_error": "In our tests on 74 crystals, none a known magnet or with a U, 83 quadrupole couplings lay typically 10% from the measured ones, but small ones can be far off, and in four salts with nearly degenerate d orbitals Fe's Mössbauer splittings were mostly 1.6 to 3 times too large."}, "notes": ["The gradients are for atoms at rest. Vzz is the tensor's principal value of largest size. A coupling is the size of eQVzz/h, for the isotope's tabulated quadrupole moment Q (Stone, IAEA, INDC(NDS)-0833, 2021). A site's number counts its element's sites in the structure's order.", "The gradients are those of the magnetic state, whose order, uneven filling of the orbitals or slight distortion can give a site a gradient or an asymmetry that the structure's symmetry forbids. Where it makes a site's atoms differ, the largest is given. An NQR line leaves out the hyperfine field of that order, which would split it.", "The remaining notes are on the crystal's structure and ground state.", "In our tests on oxides, the gap in r²SCAN with a U missed measured ones by 0.5 eV on average, and was about as often too wide as too narrow.", "r²SCAN+U can choose the wrong magnetic order, or give one to a crystal that really has none."], "caution": "The crystal's structure or ground state is in some doubt; see the notes after the results.", "values": {"sites": {"Mn1": {"Vzz_1e21_V_per_m2": -1.62, "asymmetry": 0.77, "Vzz_axis": "towards a neighbouring O", "isotope": "55Mn", "quadrupole_coupling_size_MHz": 12.9, "highest_NQR_line_MHz": 3.54}, "Mn2": {"Vzz_1e21_V_per_m2": 1.22, "asymmetry": 0.53, "Vzz_axis": "towards a neighbouring O", "isotope": "55Mn", "quadrupole_coupling_size_MHz": 9.73, "highest_NQR_line_MHz": 2.78}, "P1": {"Vzz_1e21_V_per_m2": 5.04, "asymmetry": 0.17}, "P2": {"Vzz_1e21_V_per_m2": 4.48, "asymmetry": 0.14}, "O1": {"Vzz_1e21_V_per_m2": 11.0, "asymmetry": 0.59, "isotope": "17O", "quadrupole_coupling_size_MHz": 6.81, "highest_NQR_line_MHz": 1.93}, "O2": {"Vzz_1e21_V_per_m2": 11.3, "asymmetry": 0.39, "isotope": "17O", "quadrupole_coupling_size_MHz": 7.03, "highest_NQR_line_MHz": 2.05}, "O3": {"Vzz_1e21_V_per_m2": 13.3, "asymmetry": 0.45, "isotope": "17O", "quadrupole_coupling_size_MHz": 8.24, "highest_NQR_line_MHz": 2.38}, "O4": {"Vzz_1e21_V_per_m2": 11.1, "asymmetry": 0.52, "isotope": "17O", "quadrupole_coupling_size_MHz": 6.89, "highest_NQR_line_MHz": 1.97}, "O5": {"Vzz_1e21_V_per_m2": 10.9, "asymmetry": 0.54, "isotope": "17O", "quadrupole_coupling_size_MHz": 6.78, "highest_NQR_line_MHz": 1.94}, "O6": {"Vzz_1e21_V_per_m2": 11.3, "asymmetry": 0.35, "isotope": "17O", "quadrupole_coupling_size_MHz": 7.0, "highest_NQR_line_MHz": 2.05}, "O7": {"Vzz_1e21_V_per_m2": 11.5, "asymmetry": 0.28, "isotope": "17O", "quadrupole_coupling_size_MHz": 7.1, "highest_NQR_line_MHz": 2.1}}}, "structure": {"cell": {"a": 7.035, "b": 7.678, "c": 9.307, "beta": 113.28}, "sites": [["Mn", "2a", 0, 0, 0], ["Mn", "2d", 0.5, 0, 0.5], ["P", "4e", 0.0674, 0.1751, 0.3188], ["P", "4e", 0.3454, 0.746, 0.2074], ["O", "4e", 0.0619, 0.1782, 0.1536], ["O", "4e", 0.11, 0.1408, 0.8852], ["O", "4e", 0.1559, 0.6215, 0.1898], ["O", "4e", 0.21, 0.0362, 0.4233], ["O", "4e", 0.2629, 0.599, 0.5992], ["O", "4e", 0.4546, 0.7046, 0.8787], ["O", "4e", 0.4935, 0.6355, 0.1647]], "relaxed_in": "r²SCAN+U (U = 1.7 eV on Mn)", "starting_structure": "a calculated one from the Materials Project"}, "ground_state": {"method": "r²SCAN+U", "program": "dft", "energy_above_hull_meV_per_atom": 0, "magnetic_order": "ferrimagnetic"}, "notes_on_the_results": {"notes": ["By Löwdin's projections, Mn1's d orbitals hold 4.86 electrons, and dxy + dx²−y² − (dxz + dyz)/2 − dz² is −0.01, with z along the axis of Vzz; Mn2's d orbitals hold 4.86 electrons, and dxy + dx²−y² − (dxz + dyz)/2 − dz² is +0.02, with z along the axis of Vzz. These counts move charge from anions to cations, so they compare only between sites with like neighbours, and to about 0.03 electron. A positive imbalance makes Vzz more positive, but uneven p orbitals, which aren't counted, often outweigh it.", "The remaining notes are on the crystal's structure and ground state.", "Its opposed Mn moments are equal, as in an antiferromagnet, and it counts as ferrimagnetic only because no symmetry relates their sites.", "In rougher runs, whose k-points may differ, another magnetic order lies only 0.8 meV per Mn above the one that is given, and has a gap in r²SCAN+U that is about 0.4 eV wider."]}, "run_times": {"this_property": ["r²SCAN+U single point with electric field gradients (40 atoms, 96 k-points, spin-polarised): 51 s on 16 vCPUs (AMD EPYC).", "r²SCAN+U single point (40 atoms, 96 k-points, spin-polarised): 73 s on 16 vCPUs (AMD EPYC).", "Together these used 33 vCPU-minutes."]}}